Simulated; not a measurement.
{"formula": "Ta5B2As", "space_group": "I4/mcm", "property": "plasma frequency and Fermi velocity", "method": {"name": "r²SCAN", "program": "The DFT code and BoltzTraP2 26.3.1", "known_error": "In our tests on 28 metals, its plasma frequencies missed the measured ones by 13% in the median and were mostly too high, most of all in the magnets Fe and FeSn, at 1.7 and 2.6 times the measured."}, "notes": ["BoltzTraP2 interpolated the bands from 625 irreducible k-points. The sums over the Fermi surface are at 300 K, without spin–orbit coupling. The plasma frequency is Drude's, unscreened. All electrons are taken to have one mean free path λ, which isn't calculated. Correlations that make electrons heavier are left out."], "values": {"plasma_frequency_eV": 3.29, "rms_fermi_velocity_1e5_m_per_s": 5.3, "resistivity_times_mean_free_path_1e-16_ohm_m2": 26.6, "lowest_plasma_frequency_eV": 3.25, "highest_plasma_frequency_eV": 3.37, "resistivity_times_mean_free_path_along_best_axis_1e-16_ohm_m2": 25.6, "resistivity_times_mean_free_path_along_worst_axis_1e-16_ohm_m2": 27.1}, "structure": {"cell": {"a": 6.234, "c": 11.576}, "sites": [["Ta", "4c", 0, 0, 0], ["Ta", "16l", 0.1649, 0.6649, 0.1386], ["B", "8h", 0.38, 0.88, 0], ["As", "4a", 0, 0, 0.25]], "relaxed_in": "r²SCAN", "starting_structure": "a calculated one, made by putting other elements into a structure from the Materials Project or the Crystallography Open Database and relaxing it with the learned potential PET-OMat"}, "ground_state": {"method": "r²SCAN", "program": "dft", "energy_above_hull_meV_per_atom": 0, "magnetic_order": "none"}, "notes_on_the_results": {"notes": ["The plasma frequency is 3.25 eV in the ab plane and 3.37 along c, with a root mean square of 3.29. On their own k-mesh, these sums have 0.21 states per eV and atom at the Fermi level.", "The resistivity times λ is 27.1 × 10⁻¹⁶ Ω m² in the ab plane and 25.6 along c, with a harmonic mean of 26.6."]}, "run_times": {"this_property": ["r²SCAN single point with band energies, 7 runs (16 atoms, 200 k-points): from 8 s (bands at 46 k-points) to 34 s (bands at 625 k-points) on 16 vCPUs (AMD EPYC), summing to 2.8 min.", "BoltzTraP2, band interpolation and Boltzmann transport, 4 runs (16 atoms, 10 bands): from 5 s (46 irreducible k-points) to 10 s (625 irreducible k-points) on 4 vCPUs (AMD EPYC), summing to 29 s.", "Together these used 46 vCPU-minutes."]}}